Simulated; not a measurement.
{"formula": "Cs2NaMnF6", "space_group": "C2/m", "property": "electronic permittivity and Born charges", "method": {"name": "HSE06 perturbation theory, with the ions held, on the structure from r²SCAN+U (U = 1.7 eV on Mn), in its magnetic order", "program": "dft", "known_error": "In our tests of HSE06 on 15 magnetic insulators, beside four in which it gave no value or didn't finish, the electronic permittivity was typically 6% from the measured one, and no crystal's mean error was much over 10%, except in two compounds of Eu, whose values were 20 and 51% too high."}, "notes": ["The indices and the reflectance, at normal incidence, hold well below the gap and above the vibrations, and the polarisability is by Clausius and Mossotti's relation. A single permittivity is a mean over directions, and the single index and the reflectance follow from the mean electronic permittivity. The principal indices are listed lowest first, and the birefringence is their spread.", "Tensors have x along a and y in the plane of a and b, and a Born tensor is that of the atom at its site's listed position, with a row for each direction of the field. An element's sites are numbered in the structure's order.", "The structure's stability wasn't tested in HSE06.", "The remaining notes are on the crystal's structure and ground state.", "In our tests on five chlorides and bromides, the gap in r²SCAN with a U was up to 1.5 eV too narrow. We have tested no fluoride, whose gap may be several eV too narrow.", "r²SCAN+U can choose the wrong magnetic order, or give one to a crystal that really has none.", "With a U, an order of the d orbitals can distort a crystal far more than it really does."], "caution": "The crystal's structure or ground state is in some doubt; see the notes after the results.", "structure": {"cell": {"a": 11.012, "b": 6.161, "c": 10.757, "beta": 109.4}, "sites": [["Cs", "4i", 0.1358, 0, 0.383], ["Cs", "4i", 0.2778, 0, 0.8484], ["Na", "4i", 0.4114, 0, 0.2107], ["Mn", "2a", 0, 0, 0], ["Mn", "2d", 0, 0.5, 0.5], ["F", "4i", 0.1986, 0, 0.112], ["F", "4i", 0.3894, 0, 0.6253], ["F", "8j", 0.032, 0.2166, 0.8921], ["F", "8j", 0.1021, 0.2878, 0.6116]], "relaxed_in": "r²SCAN+U (U = 1.7 eV on Mn)", "starting_structure": "a calculated one from the Materials Project"}, "values": {"electronic_permittivity": 2.26, "refractive_index": 1.5, "principal_refractive_indices": [1.491, 1.501, 1.514], "birefringence": 0.023, "reflectance_below_the_gap": 0.04, "electronic_polarisability_Å3_per_formula_unit": 12.1, "electronic_permittivity_tensor": [[2.23, 0, -0.01], [0, 2.29, 0], [-0.01, 0, 2.25]], "born_charges_e": [{"site": "Cs1", "mean": 1.33, "tensor": [[1.32, 0, -0.03], [0, 1.39, 0], [0.01, 0, 1.3]]}, {"site": "Cs2", "mean": 1.36, "tensor": [[1.36, 0, -0.05], [0, 1.42, 0], [-0.07, 0, 1.31]]}, {"site": "Na", "mean": 1.15, "tensor": [[1.11, 0, 0.01], [0, 1.11, 0], [-0.03, 0, 1.22]]}, {"site": "Mn1", "mean": 2.97, "tensor": [[2.86, 0, -0.09], [0, 3.05, 0], [-0.15, 0, 3.01]]}, {"site": "Mn2", "mean": 2.99, "tensor": [[2.93, 0, 0.08], [0, 3.1, 0], [0.11, 0, 2.93]]}, {"site": "F1", "mean": -1.19, "tensor": [[-1.34, 0, -0.21], [0, -1.08, 0], [-0.19, 0, -1.16]]}, {"site": "F2", "mean": -1.21, "tensor": [[-1.32, 0, 0.36], [0, -1.09, 0], [0.28, 0, -1.2]]}, {"site": "F3", "mean": -1.11, "tensor": [[-0.99, -0.22, 0.14], [-0.23, -1.22, 0.35], [0.16, 0.36, -1.11]]}, {"site": "F4", "mean": -1.11, "tensor": [[-1.02, 0.21, -0.17], [0.21, -1.2, 0.4], [-0.16, 0.35, -1.1]]}]}, "ground_state": {"method": "r²SCAN+U", "program": "dft", "energy_above_hull_meV_per_atom": 0, "magnetic_order": "ferromagnetic", "kind_of_order_is_decided_in_this_method": false}, "notes_on_the_results": {"notes": ["The remaining notes are on the crystal's structure and ground state.", "The crystal's relaxation began in space group R-3m with 20 atoms in the primitive cell, and didn't keep that symmetry.", "The magnetic order is undecided, since the lowest states are too close to rank with confidence."]}, "run_times": {"this_property": ["HSE06 single point (20 atoms, 15 k-points, spin-polarised): 97 s on 16 vCPUs (AMD EPYC).", "HSE06 DFPT permittivity and Born charges with their ground state (20 atoms, 15 k-points, further k-points of its own for the field's response, spin-polarised): 4.9 min on 32 vCPUs (Intel Xeon).", "Together these used 3.0 vCPU-hours."]}}